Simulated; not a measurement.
{"formula": "Sr2Pa(SH)S4", "space_group": "Cmc2_1", "property": "band gap under pressure", "method": {"name": "r²SCAN, from cells of slightly less and more volume with the shape and atoms relaxed, at 0 K", "program": "dft", "known_error": "In our tests of r²SCAN on nine mostly stiff crystals without moments, the gap's dE/d ln V was on average 1.0 eV from the measured one and its dE/dP 7 meV per GPa, though a soft crystal's error per GPa can be many times that."}, "notes": ["The slopes leave out spin–orbit coupling, which can change them.", "The remaining notes are on the crystal's structure and ground state.", "Few compounds of Pa have been made, so a missing competing phase is likelier than usual.", "The gap in r²SCAN is typically 20 to 30% too narrow, by our tests.", "With spin–orbit coupling a gap in r²SCAN is usually too narrow, so it needn't be nearer the real one than the gap without."], "values": {"gap_slope_with_pressure_meV_per_GPa": -32.9, "gap_slope_with_log_volume_eV": 1.28, "least_direct_gap_slope_with_log_volume_eV": 1.28, "hydrostatic_bulk_modulus_GPa": 38.8}, "structure": {"cell": {"a": 4.117, "b": 17.076, "c": 12.152}, "sites": [["Sr", "4a", 0, 0.1068, 0], ["Sr", "4a", 0, 0.1245, 0.3579], ["Pa", "4a", 0, 0.1955, 0.664], ["H", "4a", 0, 0.4728, 0.2934], ["S", "4a", 0, 0.0538, 0.6276], ["S", "4a", 0, 0.2891, 0.0178], ["S", "4a", 0, 0.3059, 0.3093], ["S", "4a", 0, 0.3507, 0.6739], ["S", "4a", 0, 0.4992, 0.8974]], "relaxed_in": "r²SCAN", "starting_structure": "a calculated one from the Alexandria database"}, "ground_state": {"method": "r²SCAN", "program": "dft", "energy_above_hull_meV_per_atom": 0, "band_gap_eV": 1.75, "band_gap_with_spin_orbit_eV": 1.52, "magnetic_order": "none"}, "notes_on_the_results": {"notes": ["With 2% less and more volume (steps of 0.02 in ln V), and the shape and atoms relaxed, the pressure changes by +0.82 and −0.73 GPa, which is a bulk modulus of 38.8 GPa. Each 1% of volume changes a by 0.20%, b by 0.38% and c by 0.43%.", "The r²SCAN gap changes by −27 meV when squeezed and by +24 meV when stretched, so dE/d ln V is 1.28 eV and dE/dP is −32.9 meV per GPa.", "The least direct gap changes by −29 meV when squeezed and by +22 meV when stretched, so its dE/d ln V is 1.28 eV and its dE/dP is −32.9 meV per GPa."]}, "run_times": {"this_property": ["r²SCAN relaxation in a fixed cell, 8 runs (18 atoms, 120 k-points): from 21 s (3 steps) to 68 s (5 steps) on 16 vCPUs (Intel Xeon), summing to 6.2 min.", "r²SCAN single point with band energies, 3 runs (18 atoms, 24 k-points, bands at 56 k-points): 17 to 32 s each on 16 vCPUs, summing to 75 s.", "Together these used 2.0 vCPU-hours."]}}